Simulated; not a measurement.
{"formula": "Ba2MnTiS6", "space_group": "R-3m", "property": "magnetic ground state among collinear orders", "method": {"name": "r²SCAN", "program": "dft", "known_error": "On insulators without a U in our tests, it told rightly whether a magnet has a net moment or is an antiferromagnet in 124 of 135, missed measured ordered moments by 0.4 μB on average, and gave an order to 9 of 22 that really have none. Its competing phases and elements may have used any of our builds. Put on one zero, their energies agreed within 0.13 meV per atom in nine of ten, but about one magnetic run in fifty ended in another state."}, "notes": ["The moments are spins alone, and a site's is that within a sphere whose radius is about 0.4 of its atom's shortest bond.", "A label such as Mn1 counts that element's sites, in the structure's order."], "caution": "Some of these results are doubtful; see the notes after them.", "values": {"magnetic_order": "antiferromagnetic", "kind_of_order_is_decided_in_this_method": true, "net_moment_μB_per_formula_unit": 0.0, "site_moments_μB": {"Mn1": [3.14, -3.14], "Mn2": [2.91, -2.91], "S1": [0.04, -0.04, 0.02, -0.02]}, "list_of_orders": [{"order": "the ground state's order (spins opposed in 2/3 of the Mn1–Mn1 pairs at 6.77 Å, 2/3 of the Mn2–Mn2 pairs at 6.77 Å and 1/3 of the Mn1–Mn2 pairs at 6.87 Å)", "energy_meV_per_magnetic_atom": -5.7}, {"order": "spins opposed in 2/3 of the Mn1–Mn1 pairs at 6.77 Å, 2/3 of the Mn2–Mn2 pairs at 6.77 Å and half of the Mn1–Mn2 pairs at 6.87 Å", "energy_meV_per_magnetic_atom": -3.0}, {"order": "spins opposed in 2/3 of the Mn1–Mn1 pairs at 6.77 Å, 2/3 of the Mn2–Mn2 pairs at 6.77 Å and 2/3 of the Mn1–Mn2 pairs at 6.87 Å", "energy_meV_per_magnetic_atom": -1.6}, {"order": "parallel spins", "energy_meV_per_magnetic_atom": 0}]}, "structure": {"cell": {"a": 6.772, "c": 33.907}, "sites": [["Ba", "6c", 0, 0, 0.1223], ["Ba", "6c", 0, 0, 0.2955], ["Mn", "3a", 0, 0, 0], ["Mn", "3b", 0, 0, 0.5], ["Ti", "6c", 0, 0, 0.4142], ["S", "18h", 0.1602, 0.8398, 0.4586], ["S", "18h", 0.1633, 0.8367, 0.0406]], "relaxed_in": "r²SCAN", "starting_structure": "a calculated one from the Alexandria database"}, "ground_state": {"method": "r²SCAN", "program": "dft", "energy_above_hull_meV_per_atom": 55}, "notes_on_the_results": {"notes": ["By their coarse meshes of k-points, the list's energies can be several meV off.", "Spins are opposed in 2/3 of the Mn1–Mn1 pairs at 6.77 Å and in 2/3 of the Mn2–Mn2 pairs at 6.77 Å. The spins form alternating (012) layers, 5.5 Å apart. With its spins parallel, the net moment is 3.00 μB per formula unit, which counts the spin outside the spheres too.", "This is the lowest state found from seven collinear starts. The list's distances and energies, per Mn, are from rougher runs with fewer k-points, on the structure relaxed from parallel spins. With the full k-points, and relaxed only where that promised a gain, this state lies 5.7 meV per Mn below parallel spins. Relaxing this order promised next to no gain, so its structure is the one to which the parallel start relaxed. The list leaves out further states, from +1.4 up.", "Calculated moments can open a gap as narrow as this crystal's in one that is really a metal, as r²SCAN's do in TaSe₂, though a real gap may also be wider."]}}